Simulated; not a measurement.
{"formula": "La5YTe6", "space_group": "C2/m", "property": "Bader charges", "method": {"name": "r²SCAN+rVV10, with Bader's analysis of the density", "program": "our DFT code", "known_error": "In our tests on over 100 crystals, our DFT code's and VASP's mean charges of an element differed by 0.01 e in the median, and by about 0.3 e at most, in perchlorates, where our DFT code's match a calculation with all the electrons."}, "notes": ["A Bader charge is not an oxidation state: in a salt it's usually smaller, and in an alloy it also counts how the atoms share the space.", "Our own script averages the atoms' charges, and gives any maximum of the density on a bond between two like atoms of a non-metal or metalloid to those atoms.", "Electrons between the atoms, as in an electride, count as an atom's unless the density has a maximum there.", "The values leave out spin–orbit coupling."], "structure": {"cell": {"a": 7.845, "b": 13.577, "c": 7.859, "beta": 109.4}, "sites": [["La", "2a", 0, 0, 0], ["La", "4g", 0, 0.3272, 0], ["La", "4h", 0, 0.1658, 0.5], ["Y", "2d", 0, 0.5, 0.5], ["Te", "4i", 0.2607, 0, 0.7484], ["Te", "8j", 0.2415, 0.3385, 0.7418]], "relaxed_in": "r²SCAN+rVV10", "starting_structure": "a calculated one from the Alexandria database"}, "values": {"mean_charges_e": {"La": 1.48, "Y": 1.7, "Te": -1.51}, "mean_basin_volumes_Å3": {"La": 24.8, "Y": 17.6, "Te": 42.2}}, "ground_state": {"method": "r²SCAN+rVV10", "program": "our DFT code", "energy_above_hull_meV_per_atom": 9, "magnetic_order": "none"}, "run_times": {"this_property": ["Our DFT code, r²SCAN+rVV10 single point with Bader charges (12 atoms, 294 k-points): 34 s on 16 vCPUs (AMD EPYC)."]}}